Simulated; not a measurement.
{"formula": "RbCuPuTe2Se", "space_group": "P2_1/m", "property": "band gap", "method": {"name": "HSE06, without phonons or spin–orbit coupling", "program": "dft", "known_error": "In our tests HSE06 left no gap in two magnets that are measured to have one of about 1 eV or more."}, "notes": ["The calculation keeps the crystal's symmetry, so it could miss a gap that needs orbitals or charges to order, or atoms to pair.", "The remaining notes are on the crystal's structure and ground state.", "A partly filled 5f shell has several states in r²SCAN, and a calculation can end in one that is up to 0.1 eV per atom above the lowest, with another gap and another ranking of the magnetic orders. In our tests, r²SCAN's volumes for metals with moments on plutonium ran from 6% too small to 10% too large.", "The ground state's moments on plutonium are the spins alone, without the orbital moments that spin–orbit coupling brings. The real moments on plutonium, and their order, may be quite different, and in many such metals they vanish.", "DFT can miss strong correlation in the 5f bands of plutonium, so the real states at the Fermi level may be quite different.", "r²SCAN+rVV10 can give a metal moments that are too large, or that the real one lacks, and can choose the wrong order."], "caution": "The crystal's structure or ground state is in some doubt; see the notes after the results.", "structure": {"cell": {"a": 9.559, "b": 4.188, "c": 10.24, "beta": 109.43}, "sites": [["Rb", "2e", 0.2673, 0.25, 0.2557], ["Cu", "2e", 0.4253, 0.25, 0.9112], ["Pu", "2e", 0.8265, 0.25, 0.3511], ["Te", "2e", 0.405, 0.25, 0.6469], ["Te", "2e", 0.7119, 0.25, 0.0343], ["Se", "2e", 0.9654, 0.25, 0.6453]], "relaxed_in": "r²SCAN+rVV10", "starting_structure": "a calculated one from the Open Quantum Materials Database"}, "values": {"band_gap_eV": 0.0}, "ground_state": {"method": "r²SCAN+rVV10", "program": "dft", "energy_above_hull_meV_per_atom": 27, "band_gap_eV": 0.0, "band_gap_with_spin_orbit_eV": 0.0, "magnetic_order": "antiferromagnetic", "kind_of_order_is_decided_in_this_method": false}, "notes_on_the_results": {"notes": ["The remaining notes are on the crystal's structure and ground state.", "The magnetic order is undecided, since the lowest states are too close to rank with confidence."]}, "run_times": {"this_property": ["HSE06 single point with band energies (24 atoms, 18 k-points, bands at 9 k-points, spin-polarised): 3.4 h on 32 vCPUs (Intel Xeon).", "PBEsol+U single point, with its SCF unconverged (24 atoms, 6 k-points, spin-polarised): 8.4 min on 4 vCPUs (Intel Xeon).", "PBEsol+U single point (24 atoms, 6 k-points, spin-polarised): 7.8 min on 16 vCPUs (Intel Xeon).", "PBEsol+U single point, 2 runs (24 atoms, 6 k-points, spin-polarised): 79 s to 5.1 min each on 4 vCPUs (Intel Xeon).", "PBEsol+U search for the lowest filling of the orbitals (24 atoms, 6 k-points, spin-polarised, light settings): 5.3 min on 16 vCPUs (Intel Xeon).", "HSE06 single point with band energies, with its SCF unconverged, 6 runs (24 atoms, 18 k-points, bands at 9 k-points, spin-polarised): 11 to 24 min each on 32 vCPUs (Intel Xeon), summing to 93 min.", "Together these used 162 vCPU-hours."]}}